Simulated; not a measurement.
{"reaction": "[Ru(H₂O)₆]³⁺ + C₂H₆O₇P₂²⁻ ⇌ [Ru(C₂H₆O₇P₂)(H₂O)₄]⁺ + 2 H₂O", "what": "Binding of C₂H₆O₇P₂²⁻, to give Ru(III) with 1 × 1-hydroxyethane-1,1-diphosphonate, at a net charge of +1", "ligand": {"name": "1-hydroxyethane-1,1-diphosphonate", "as_a_neutral_molecule": "C₂H₈O₇P₂", "SMILES_without_its_movable_protons,_and_with_its_donors_numbered": "[O-:1]P([O-:2])(=[O:3])C(C)([O-:7])P([O-:4])([O-:5])=[O:6]"}, "about": "An equilibrium in water at 25 °C and infinite dilution, of the sort that decides what wet etches, cleans and polishes dissolve and keep in solution. A complex here has one central atom, and is given in its lowest form found, with whatever number of bound waters that has. Ions and ligands are crossed to fill series, so many of these species would really precipitate, polymerise or react further, or form too slowly to be seen, and none of that is considered.", "series": ["Binding of C₂H₆O₇P₂²⁻, to give M(III) with 1 × 1-hydroxyethane-1,1-diphosphonate, at a net charge of +1", "Binding of L, with a charge of −2, to give Ru(III) with 1 × L, at a net charge of +1", "Binding of C₂H₆O₇P₂²⁻, to give Ru(III) with n × 1-hydroxyethane-1,1-diphosphonate, at a net charge of +3 − 2n"], "method": {"solvent": "There are two models of the water, both inside a continuum. The fuller one gives each solute 12 explicit outer waters, beyond any that are bound to its centre. The other has no outer waters. The continuum has no hydrogen bonds, and hydrates small or highly charged ions too weakly, so without outer waters a reaction that neutralises charge is often too favourable by many powers of ten.", "structures": "The learned potential OrbMol-v2, with a cheap continuum and corrections from DFT, searched the number of bound waters, the donors, the protons' places, the shape and the conformation. The lowest forms were then relaxed in B3LYP-D4 by PySCF, in C-PCM water with SMD's radii, with def2-SVP on H to F, def2-TZVP on heavier atoms (less the main groups' f functions), and diffuse functions on N, chalcogens and halogens. They were ranked by their free energy in ωB97M-V, the main method, less 8 kJ/mol for each bound water, which is our estimate of its gain from outer waters. The lowest was given outer waters, as were any close second and any likely form with one or two more bound waters, which may last only among outer ones. The lowest of those was then taken, by that method and the potential's vibrations, or by DFT's own where those were in doubt. It's used in every method. The model with no outer waters uses the form from which that cluster was begun, which needn't be its own lowest. Except under its clusters, a species is described below as it is with no outer waters.", "outer_waters": "The learned potential searched about 250 arrangements of the outer waters on that form, and B3LYP-D4 relaxed the whole of the likeliest cluster in which the solute keeps its protons and ligands. Its vibrations are from one-sided differences of DFT's forces, less the potential's estimate of their anharmonic error. A solute X has the chemical potential of X(H₂O)₁₂, less that of (H₂O)₁₂ at a twelfth of the liquid's concentration. One minimum so stands for the liquid's many arrangements. Bound waters may come off as it relaxes, which leaves more than 12 outer ones, and those further ones are subtracted at water's own chemical potential. The solute's conformation isn't searched again among the waters, so it may keep an inner hydrogen bond that they would really open. A free ligand, or an ion with only water's ligands, usually has the mean of two or three independent searches. Any CCSD(T) value with outer waters is ωB97M-V's, plus what CCSD(T) changes in the reaction without them, in which each proton is for this counted as H₃O⁺ less H₂O. There is none if a species has another form among the waters.", "free_energies": "All methods share the terms for nuclear motion: a rigid rotor with B3LYP-D4's unscaled harmonic vibrations, from differences of its forces, with Grimme's free-rotor entropy for modes under about 100 cm⁻¹. Small imaginary wavenumbers, which waters' nearly free turns often give, count as real. The terms include the spin's multiplicity and the symmetry number, which for a complex and its clusters is that of its donors on the nearest ideal polyhedron, halved if it's chiral and its ligand isn't. A linear complex has the whole molecule's, if that is larger. Other forms, conformers and orbital degeneracy aren't counted. Solutes are at 1 mol/L, and water is the pure liquid.", "open_forms": "Where one of the free ligand's lowest forms was closed by a hydrogen bond from an acidic OH, its open conformers were searched too, and the lowest was also given outer waters, unless it lay far higher.", "energies": "Final energies are single points by PySCF, in the def2-TZVPD basis with density fitting, in SMD's continuum of water at 25 °C, with SMD18's radii for Br and I and at least 2 Å for each metal. Elements past Kr have def2's scalar-relativistic core potentials, and there is no other relativity, no spin–orbit coupling and no counterpoise correction. The second continuum is C-PCM, with 1.2 times the van der Waals radii (1.32 Å for H, and at least 2.4 Å for metals) and no surface tensions. The values in a vacuum are on the same structures. There most ions with two or more negative charges don't bind their last electrons, which only the basis holds in. Open shells are unrestricted. Several fillings of the centre's open shell were tried where its levels lie close.", "water": "With outer waters, a water molecule's chemical potential is the step from (H₂O)₁₂ to (H₂O)₁₃, by the means of about 16 searches of each. Without them, it's that of one molecule in the continuum, at 55.34 mol/L.", "properties": "Charges, spins and Wiberg's bond orders are of ωB97M-V's orbitals in SMD, in intrinsic atomic orbitals that are built on the free atoms' Hartree–Fock orbitals. The frontier levels are that calculation's too, where the lowest empty one is often a diffuse state, and the dipole is about the centre of mass.", "tests": "Of 464 species that were searched again with twice the starts, 13 came out over 14 kJ/mol lower with outer waters, which is 2.5 powers of ten in a constant, and 13 as much higher. The largest fall was 25 kJ/mol. Of 925 searches of outer waters on ions that had several, 1 ended over 25 kJ/mol above their middle one, or the lower of two. Such a stray is left out, but wouldn't be noticed in a complex with a ligand, which nearly always has only one. In 189 reactions with no outer waters, ωB97M-V/def2-QZVPPD was 2.9 kJ/mol from the main method on average (4.2% of their free energies' mean size). In 189 reactions with no outer waters, ωB97M-V by Psi4 was 0.9 kJ/mol from the main method on average (1.3% of their free energies' mean size).", "runs": "The runs below include those on rival forms, whose warnings needn't apply to the forms that are used."}, "results": [{"model": "with 12 outer waters", "equation": "[Ru(H₂O)₆]³⁺ + C₂H₆O₇P₂²⁻ ⇌ [Ru(C₂H₆O₇P₂)(H₂O)₄]⁺ + 2 H₂O", "known_error": "Against 553 binding constants that were measured, or follow from measured constants, ωB97M-V's values with 12 outer waters were 2.5 powers of ten off on average (50% of their mean size), with a mean error of +1.8. The other methods' average misses were: PBE0-D3(BJ) 3.3, r²SCAN-D4 2.9, CCSD(T) 2.5 (on 131). Between like-charged cases that differ only in the ion or the ligand, the 2741 changes were off by 67% of their measured mean size, and 92% of the 1754 of a power of ten or more had the right sign. Within one oxidation state, the 2708 changes were off by 67% of their measured mean size, and 92% of the 1736 of a power of ten or more had the right sign. The check of ωB97M-V, whose marks were 2 powers of ten, 50% and 85%, was missed. For the 172 with a ligand that we class, like this one, as binding by two donors, the mean error was +2.3, with a standard deviation of 1.8. For the 22 with this case's charges, the mean error was +1.6, with a standard deviation of 1.7. For the 5 with this ligand, the mean error was +2.5, with a standard deviation of 1.8. Too few have this ion to give an error for those.", "scatter": "Independent searches of one solute's outer waters scatter by about 6 kJ/mol, which here is a standard deviation of about 1.3 in the value.", "log₁₀ K of binding": {"ωB97M-V": 8.4, "PBE0-D3(BJ)": 10.2, "r²SCAN-D4": 9.6}, "agreement": "The 3 methods agree in sign, and span 1.8, or 21% of ωB97M-V's value. They share the structures and the model of the water, whose errors aren't in that spread."}, {"model": "with no outer waters", "equation": "[Ru(H₂O)₆]³⁺ + C₂H₆O₇P₂²⁻ ⇌ [Ru(C₂H₆O₇P₂)(H₂O)₄]⁺ + 2 H₂O", "known_error": "Against 553 binding constants that were measured, or follow from measured constants, ωB97M-V's values with no outer waters were 9.3 powers of ten off on average (185% of their mean size), with a mean error of +9.3. The other methods' average misses were: PBE0-D3(BJ) 10.0, r²SCAN-D4 10.1, LC-ωPBE-D3(BJ) 10.4, CCSD(T) 9.1 (on 188). Between like-charged cases that differ only in the ion or the ligand, the 2741 changes were off by 121% of their measured mean size, and 93% of the 1754 of a power of ten or more had the right sign. Within one oxidation state, the 2708 changes were off by 120% of their measured mean size, and 93% of the 1736 of a power of ten or more had the right sign. The check of ωB97M-V, whose marks were 2 powers of ten, 50% and 85%, was missed. For the 172 with a ligand that we class, like this one, as binding by two donors, the mean error was +9.8, with a standard deviation of 4.6. For the 22 with this case's charges, the mean error was +14.4, with a standard deviation of 6.3. For the 5 with this ligand, the mean error was +17.5, with a standard deviation of 4.3. Too few have this ion to give an error for those.", "log₁₀ K of binding": {"ωB97M-V": 25.9, "PBE0-D3(BJ)": 27.6, "r²SCAN-D4": 27.2, "LC-ωPBE-D3(BJ)": 26.6}, "agreement": "The 4 methods agree in sign, and span 1.7, or 7% of ωB97M-V's value. They share the structures and the model of the water, whose errors aren't in that spread.", "in_another_continuum": {"ωB97M-V in C-PCM": 42.8}}], "free_energy's_parts_kJ_per_mol": {"ωB97M-V energy in a vacuum": -2524.5, "ωB97M-V SMD solvation": 2393.3, "B3LYP-D4 nuclear motion, with spin and symmetry": -16.8, "total with no outer waters": -147.9, "ωB97M-V change to the model with outer waters": 99.8, "total with 12 outer waters": -48.2}, "species": [{"species": "[Ru(H₂O)₆]³⁺", "spin": "doublet", "spins_tried": ["doublet"], "ωB97M-V_⟨S²⟩": 0.752, "coordination_number": 6, "shape": "octahedral", "bonds_to_the_centre": [{"donor": "H₂O", "B3LYP-D4_lengths_Å": [2.025, 2.026, 2.033, 2.034, 2.084, 2.084], "ωB97M-V_bond_orders": [0.41, 0.41, 0.41, 0.41, 0.35, 0.35]}], "ωB97M-V_charges_e": {"Ru": 1.47, "H₂O, on average": 0.26}, "ωB97M-V_spin_on_the_centre": 0.92, "most_positive_proton": {"on": "O", "ωB97M-V_charge_e": 0.459, "B3LYP-D4_bond_length_Å": 0.975}, "ωB97M-V_levels_eV": {"highest filled": -10.667, "lowest empty": -1.834}, "ωB97M-V_dipole_D": 0.03, "ωB97M-V_SMD_solvation_energy_kJ_per_mol": -1990.6, "B3LYP-D4_zero_point_energy_kJ_per_mol": 409.2, "symmetry_number": 24, "searched": {"relaxations by the learned potential": 396, "constitutions ranked by DFT": 6, "forms that DFT began to relax": 10}, "its_clusters_with_outer_waters": [{"hydrogen_bonds_given_to_the_outer_waters": 12, "hydrogen_bonds_taken_from_them": 2, "ωB97M-V_charge_on_them_e": 0.99, "B3LYP-D4_bonds_to_the_centre_Å": {"H₂O": [2.018, 2.02, 2.039, 2.05, 2.105, 2.11]}, "ωB97M-V_chemical_potential_less_that_with_no_outer_waters_kJ_per_mol": -108.7}, {"hydrogen_bonds_given_to_the_outer_waters": 12, "hydrogen_bonds_taken_from_them": 2, "ωB97M-V_charge_on_them_e": 0.98, "B3LYP-D4_bonds_to_the_centre_Å": {"H₂O": [2.026, 2.027, 2.041, 2.057, 2.096, 2.103]}, "ωB97M-V_chemical_potential_less_that_with_no_outer_waters_kJ_per_mol": -104.3}, {"hydrogen_bonds_given_to_the_outer_waters": 12, "hydrogen_bonds_taken_from_them": 2, "ωB97M-V_charge_on_them_e": 1.02, "B3LYP-D4_bonds_to_the_centre_Å": {"H₂O": [2.021, 2.027, 2.031, 2.058, 2.094, 2.121]}, "ωB97M-V_chemical_potential_less_that_with_no_outer_waters_kJ_per_mol": -104.6}]}, {"species": "C₂H₆O₇P₂²⁻", "spin": "singlet", "the_ligands'_movable_protons_are_on": {"phosphoryl O": 2, "alcohol O": 1}, "most_positive_proton": {"on": "O", "ωB97M-V_charge_e": 0.421, "B3LYP-D4_bond_length_Å": 0.972}, "ωB97M-V_most_negative_donor's_charge_e": -1.14, "ωB97M-V_levels_eV": {"highest filled": -9.209, "lowest empty": 0.97}, "ωB97M-V_dipole_D": 12.96, "ωB97M-V_SMD_solvation_energy_kJ_per_mol": -886.7, "B3LYP-D4_zero_point_energy_kJ_per_mol": 276.3, "symmetry_number": 1, "searched": {"relaxations by the learned potential": 528, "constitutions ranked by DFT": 3, "forms that DFT began to relax": 5}, "other_forms": [{"form": "C₂H₆O₇P₂²⁻", "spin": "singlet", "the_ligands'_movable_protons_are_on": {"phosphoryl O": 2, "alcohol O": 1}, "conformation": "closed by a hydrogen bond from an acidic OH to another of its oxygens", "free_energy_above_it_with_no_outer_waters_kJ_per_mol": {"ωB97M-V": -16.5, "PBE0-D3(BJ)": -21.4, "r²SCAN-D4": -20.1, "LC-ωPBE-D3(BJ)": -18.7}}], "forms_compared_with_outer_waters": {"about": "Each is from its own search, and as DFT left it. Their free energies are by ωB97M-V and the learned potential's vibrations, and are unsure by about 10 kJ/mol. ", "forms": [{"form": "C₂H₆O₇P₂²⁻", "spin": "singlet", "the_ligands'_movable_protons_are_on": {"phosphoryl O": 2, "alcohol O": 1}, "free_energy_kJ_per_mol": 0}, {"form": "C₂H₆O₇P₂²⁻", "spin": "singlet", "the_ligands'_movable_protons_are_on": {"phosphoryl O": 2, "alcohol O": 1}, "conformation": "closed by a hydrogen bond from an acidic OH to another of its oxygens", "free_energy_kJ_per_mol": 5}]}, "its_clusters_with_outer_waters": [{"hydrogen_bonds_given_to_the_outer_waters": 3, "hydrogen_bonds_taken_from_them": 12, "ωB97M-V_charge_on_them_e": -0.51, "ωB97M-V_chemical_potential_less_that_with_no_outer_waters_kJ_per_mol": -48.8}, {"hydrogen_bonds_given_to_the_outer_waters": 3, "hydrogen_bonds_taken_from_them": 10, "ωB97M-V_charge_on_them_e": -0.44, "ωB97M-V_chemical_potential_less_that_with_no_outer_waters_kJ_per_mol": -50.6}, {"hydrogen_bonds_given_to_the_outer_waters": 2, "hydrogen_bonds_taken_from_them": 11, "ωB97M-V_charge_on_them_e": -0.51, "ωB97M-V_chemical_potential_less_that_with_no_outer_waters_kJ_per_mol": -40.6}]}, {"species": "[Ru(C₂H₆O₇P₂)(H₂O)₄]⁺", "spin": "doublet", "spins_tried": ["doublet"], "ωB97M-V_⟨S²⟩": 0.753, "coordination_number": 6, "shape": "octahedral", "opposite_each_other": ["H₂O and H₂O", "H₂O and phosphoryl O of C₂H₆O₇P₂", "H₂O and phosphoryl O of C₂H₆O₇P₂"], "bonds_to_the_centre": [{"donor": "phosphoryl O of C₂H₆O₇P₂", "B3LYP-D4_lengths_Å": [2.011, 2.016], "ωB97M-V_bond_orders": [0.49, 0.48]}, {"donor": "H₂O", "B3LYP-D4_lengths_Å": [2.061, 2.062, 2.097, 2.099], "ωB97M-V_bond_orders": [0.35, 0.35, 0.35, 0.35]}], "ωB97M-V_charges_e": {"Ru": 1.39, "C₂H₆O₇P₂": -1.14, "H₂O, on average": 0.19}, "ωB97M-V_spin_on_the_centre": 0.91, "the_ligands'_movable_protons_are_on": {"phosphoryl O": 2, "alcohol O": 1}, "most_positive_proton": {"on": "O", "ωB97M-V_charge_e": 0.452, "B3LYP-D4_bond_length_Å": 0.973}, "ωB97M-V_levels_eV": {"highest filled": -9.784, "lowest empty": -1.201}, "ωB97M-V_dipole_D": 20.07, "ωB97M-V_SMD_solvation_energy_kJ_per_mol": -422.3, "B3LYP-D4_zero_point_energy_kJ_per_mol": 554.5, "symmetry_number": 2, "searched": {"relaxations by the learned potential": 1232, "constitutions ranked by DFT": 102, "forms that DFT began to relax": 23}, "B3LYP-D4_harmonic_wavenumbers_cm⁻¹": "38 96 104 117 135 152 153 157 160 166 176 189 194 206 215 225 240 247 254 264 275 278 295 312 333 343 354 372 388 398 414 424 432 440 461 466 484 506 508 517 570 580 627 750 767 771 789 791 859 881 927 946 976 985 992 1004 1011 1076 1116 1128 1155 1178 1327 1388 1433 1448 1592 1596 1604 1610 3051 3139 3160 3161 3180 3706 3706 3707 3708 3722 3757 3759 3786 3786", "B3LYP-D4_atoms_Å": "Ru 0.000 0.000 0.000; O -0.821 1.664 -0.787; P -2.324 1.986 -0.609; O -2.564 3.438 -1.194; O -2.835 1.803 0.787; C -3.267 0.873 -1.752; C -3.582 1.505 -3.106; O -4.498 0.510 -1.121; P -2.272 -0.683 -1.994; O -1.627 -1.006 -0.619; O -3.353 -1.808 -2.285; O -1.308 -0.612 -3.131; H -4.243 2.371 -2.965; H -2.663 1.834 -3.608; H -4.091 0.772 -3.749; O 1.610 1.090 0.687; O 0.973 -0.278 -1.839; O -0.959 0.269 1.846; O 0.843 -1.744 0.704; H 2.410 1.112 0.132; H 1.758 -1.936 0.431; H -1.284 -0.566 2.224; H 1.489 0.499 -2.114; H -4.370 0.484 -0.156; H -4.142 -1.769 -1.711; H -1.768 0.827 1.662; H 0.249 -0.392 -2.521; H 1.897 0.935 1.604; H 0.778 -1.928 1.658; H -2.285 4.173 -0.617", "its_clusters_with_outer_waters": [{"hydrogen_bonds_given_to_the_outer_waters": 8, "hydrogen_bonds_taken_from_them": 5, "ωB97M-V_charge_on_them_e": 0.6, "B3LYP-D4_bonds_to_the_centre_Å": {"phosphoryl O of C₂H₆O₇P₂": [2.023, 2.044], "H₂O": [2.036, 2.04, 2.106, 2.112]}, "ωB97M-V_chemical_potential_less_that_with_no_outer_waters_kJ_per_mol": -70.9}], "the_first_cluster's_B3LYP-D4_atoms_Å": "Ru 0.000 0.000 0.000; O -0.678 1.705 -0.851; P -2.144 2.186 -0.771; O -2.202 3.607 -1.419; O -2.739 2.102 0.610; C -3.170 1.072 -1.855; C -3.580 1.711 -3.180; O -4.351 0.710 -1.131; P -2.221 -0.492 -2.167; O -1.639 -0.930 -0.792; O -3.277 -1.562 -2.610; O -1.187 -0.324 -3.243; H -4.202 2.596 -2.987; H -2.701 2.014 -3.762; H -4.165 0.992 -3.774; O 1.580 1.007 0.798; O 1.072 -0.332 -1.782; O -1.081 0.386 1.773; O 0.720 -1.758 0.743; H 2.489 0.853 0.391; H 1.601 -2.000 0.360; H -1.499 -0.412 2.206; H 1.566 0.506 -2.051; H -4.184 0.862 -0.183; H -3.941 -1.922 -1.919; H -1.813 1.015 1.526; H 0.379 -0.445 -2.483; H 1.625 0.987 1.792; H 0.757 -1.862 1.750; H -1.416 4.253 -1.223; O -2.639 -2.998 0.656; H -2.166 -3.823 0.463; H -2.201 -2.303 0.104; O -2.021 -1.793 2.983; H -2.778 -1.714 3.583; H -2.322 -2.345 2.215; O 4.421 3.383 0.434; H 4.441 2.412 0.338; H 4.571 3.544 1.378; O -4.865 -2.620 -0.888; H -5.448 -1.972 -0.463; H -4.186 -2.849 -0.207; O 1.107 0.829 3.399; H 0.175 0.909 3.105; H 1.252 1.523 4.060; O 0.716 -1.963 3.343; H 0.959 -1.045 3.584; H -0.263 -1.986 3.426; O 3.890 0.637 -0.398; H 3.673 0.962 -1.290; H 3.859 -0.342 -0.480; O 2.987 -1.986 -0.717; H 3.355 -2.801 -1.090; H 2.405 -1.601 -1.408; O 2.224 1.889 -2.597; H 1.507 2.026 -3.264; H 2.061 2.566 -1.899; O -0.268 5.210 -0.990; H -0.453 5.783 -0.230; H 0.535 4.681 -0.736; O 1.797 3.576 -0.422; H 1.464 2.812 0.088; H 2.722 3.688 -0.097; O 0.001 2.002 -4.196; H 0.079 1.900 -5.156; H -0.479 1.199 -3.889"}], "run_times": ["a search by a learned potential (OrbMol-v2, with a cheap continuum), with single points by B3LYP-D4 in C-PCM water in PySCF, 3 runs (3 to 19 atoms): 18 to 195 s each on 8 vCPUs (AMD EPYC).", "relaxation of the likeliest forms by B3LYP-D4 in C-PCM water, in PySCF, 4 runs (17 to 19 atoms): 205 to 863 s each on 8 vCPUs (AMD EPYC).", "a search by a learned potential (OrbMol-v2, with a cheap continuum), with single points and forces by B3LYP-D4 in C-PCM water in PySCF (19 atoms): 160 s on 8 vCPUs (Intel Xeon).", "relaxation of the likeliest forms by B3LYP-D4 in C-PCM water, in PySCF (3 atoms): 17 s on 4 vCPUs (AMD EPYC).", "vibrations by B3LYP-D4 in C-PCM water, in PySCF (3 atoms): 5 s on 4 vCPUs (AMD EPYC).", "def2-TZVPD single points in PySCF, in four functionals in SMD water, and in ωB97M-V also in C-PCM and a vacuum, 10 runs (3 to 19 atoms): 11 to 653 s each on 4 vCPUs (AMD EPYC, Intel Xeon).", "vibrations by B3LYP-D4 in C-PCM water, in PySCF, 3 runs (17 to 19 atoms): 278 to 388 s each on 16 vCPUs (AMD EPYC).", "a search of outer waters by a learned potential (OrbMol-v2, with a cheap continuum), 10 runs (53 to 66 atoms): 618 to 1,403 s each on 32 vCPUs (AMD EPYC, Intel Xeon).", "relaxation with outer waters by B3LYP-D4 in C-PCM water, in PySCF, 9 runs (53 to 55 atoms): 677 to 1,447 s each on 16 vCPUs (AMD EPYC, Intel Xeon).", "vibrations with outer waters by B3LYP-D4 in C-PCM water, in PySCF, 22 runs (53 to 66 atoms): 1,477 to 7,881 s each on 32 vCPUs (AMD EPYC, Intel Xeon).", "def2-TZVPD single points in PySCF, in three functionals in SMD water, 3 runs (55 atoms): 1,145 to 2,246 s each on 16 vCPUs (AMD EPYC).", "a search by a learned potential (OrbMol-v2, with a cheap continuum), with single points by B3LYP-D4 in C-PCM water in PySCF, 3 runs (17 to 33 atoms): 123 to 2,321 s each on 16 vCPUs (AMD EPYC).", "a search by a learned potential (OrbMol-v2, with a cheap continuum), with single points and forces by B3LYP-D4 in C-PCM water in PySCF, 3 runs (17 to 33 atoms): 117 to 3,568 s each on 16 vCPUs (AMD EPYC, Intel Xeon).", "def2-TZVPD single points in PySCF, in three functionals in SMD water, 6 runs (53 atoms): 619 to 843 s each on 32 vCPUs (AMD EPYC, Intel Xeon).", "relaxation of the likeliest forms by B3LYP-D4 in C-PCM water, in PySCF, 4 runs (33 atoms): 488 to 3,742 s each on 16 vCPUs (AMD EPYC).", "def2-TZVPD single points in PySCF, in four functionals in SMD water, and in ωB97M-V also in C-PCM and a vacuum, 9 runs (27 to 33 atoms): 1,150 to 2,037 s each on 8 vCPUs (AMD EPYC, Intel Xeon).", "vibrations by B3LYP-D4 in C-PCM water, in PySCF (30 atoms): 1,870 s on 32 vCPUs (Intel Xeon).", "relaxation with outer waters by B3LYP-D4 in C-PCM water, in PySCF (66 atoms): 2,421 s on 32 vCPUs (AMD EPYC).", "def2-TZVPD single points in PySCF, in three functionals in SMD water (66 atoms): 1,464 s on 60 vCPUs (Intel Xeon)."]}